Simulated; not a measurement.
{"formula": "GdThB8", "space_group": "Cmmm", "property": "electric field gradients and quadrupole couplings", "method": {"name": "r²SCAN", "program": "dft", "known_error": "In our tests on 74 crystals, none a known magnet or with a U, 83 quadrupole couplings lay typically 10% from the measured ones, but small ones can be far off, and in four salts with nearly degenerate d orbitals Fe's Mössbauer splittings were mostly 1.6 to 3 times too large."}, "notes": ["The gradients are for atoms at rest. Vzz is the tensor's principal value of largest size. A coupling is the size of eQVzz/h, for the isotope's tabulated quadrupole moment Q (Stone, IAEA, INDC(NDS)-0833, 2021). A site's number counts its element's sites in the structure's order.", "Spin–orbit coupling is left out, which can move the gradients at and beside Gd and Th. In our tests it moved some heavy elements' by next to nothing, and Bi's in Bi₂Se₃ by over half.", "The gradient at Gd is less sure than the known error says: in our tests on three metals, Gd's was 0.4 to 1.6 times the measured one.", "We haven't compared a gradient at Th with measurement, so the known error doesn't cover it.", "The gradients are those of the magnetic state, whose order, uneven filling of the orbitals or slight distortion can give a site a gradient or an asymmetry that the structure's symmetry forbids. Where it makes a site's atoms differ, the largest is given. An NQR line leaves out the hyperfine field of that order, which would split it.", "The remaining notes are on the crystal's structure and ground state.", "r²SCAN can choose the wrong magnetic order in a metal."], "caution": "Some of these results are doubtful; see the notes after them.", "structure": {"cell": {"a": 10.092, "b": 10.264, "c": 4.089}, "sites": [["Gd", "4i", 0, 0.1819, 0], ["Th", "4g", 0.3142, 0, 0], ["B", "4h", 0.0892, 0, 0.5], ["B", "4j", 0, 0.4119, 0.5], ["B", "8m", 0.25, 0.25, 0.2022], ["B", "8q", 0.1427, 0.3175, 0.5], ["B", "8q", 0.1811, 0.1437, 0.5]], "relaxed_in": "r²SCAN", "starting_structure": "a guess, made by putting other elements into another crystal's structure, and relaxing or resizing it with learned potentials"}, "values": {"sites": {"Gd": {"Vzz_1e21_V_per_m2": -5.65, "asymmetry": 0.93, "isotope": "155Gd", "quadrupole_coupling_size_MHz": 174, "highest_NQR_line_MHz": 98.5}, "Th": {"Vzz_1e21_V_per_m2": 18.6, "asymmetry": 0.48, "isotope": "229Th", "quadrupole_coupling_size_MHz": 1398, "highest_NQR_line_MHz": 402}, "B1": {"Vzz_1e21_V_per_m2": 1.01, "asymmetry": 0.07, "Vzz_axis": "along c", "isotope": "11B", "quadrupole_coupling_size_MHz": 0.993, "highest_NQR_line_MHz": 0.497}, "B2": {"Vzz_1e21_V_per_m2": 0.83, "asymmetry": 0.32, "Vzz_axis": "along c", "isotope": "11B", "quadrupole_coupling_size_MHz": 0.812, "highest_NQR_line_MHz": 0.413}, "B3": {"Vzz_1e21_V_per_m2": -0.68, "asymmetry": 0.51, "Vzz_axis": "along c (towards a neighbouring B)", "isotope": "11B", "quadrupole_coupling_size_MHz": 0.672, "highest_NQR_line_MHz": 0.35}, "B4": {"Vzz_1e21_V_per_m2": -0.72, "asymmetry": 0.59, "Vzz_axis": "towards a neighbouring B", "isotope": "11B", "quadrupole_coupling_size_MHz": 0.71, "highest_NQR_line_MHz": 0.375}, "B5": {"Vzz_1e21_V_per_m2": -0.71, "asymmetry": 0.53, "Vzz_axis": "towards a neighbouring B", "isotope": "11B", "quadrupole_coupling_size_MHz": 0.699, "highest_NQR_line_MHz": 0.366}}}, "ground_state": {"method": "r²SCAN", "program": "dft", "energy_above_hull_meV_per_atom": 2, "magnetic_order": "antiferromagnetic"}, "notes_on_the_results": {"notes": ["By Löwdin's projections, B1's p orbital along the axis of Vzz holds 0.82 electrons, and the two across it 0.88 each on average; B2's p orbital along the axis of Vzz holds 0.84 electrons, and the two across it 0.87 each on average; B4's p orbital along the axis of Vzz holds 0.87 electrons, and the two across it 0.79 each on average. These counts move charge from anions to cations, so they compare only between sites with like neighbours, and to about 0.03 electron. In our tests an imbalance of under 0.2 electron followed the gradient poorly.", "At Gd and Th, a coarser mesh of k-points may change the gradient by up to a quarter, or by 0.04 × 10²¹ V/m² where it is small.", "Where the asymmetry is near 1, Vzz's sign and axis say little."]}, "run_times": {"this_property": ["r²SCAN single point with electric field gradients, 2 runs (40 atoms, spin-polarised): 43 s (120 k-points) and 78 s (240 k-points) on 16 vCPUs (Intel Xeon).", "r²SCAN single point (40 atoms, 216 k-points, spin-polarised): 1.7 min on 16 vCPUs (Intel Xeon).", "Together these used 60 vCPU-minutes."]}}